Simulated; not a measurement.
{"formula": "Sr2Au6GaSi", "space_group": "R-3m", "property": "Mössbauer parameters", "of": {"nucleus": "197Au"}, "method": {"name": "r²SCAN", "program": "dft", "known_error": "Those of linear gold(I) were 11 to 38% too small, and those of square-planar gold(III) up to 1.9 mm/s off, most of all where the measured one is near zero."}, "notes": ["Spin–orbit coupling is left out, which can move the gradients at and beside Au. In our tests it moved some heavy elements' by next to nothing, and Bi's in Bi₂Se₃ by over half.", "The line was fitted to shifts from −1.47 to +2.45 mm/s, so one outside that range may be further off."], "structure": {"cell": {"a": 6.74, "c": 17.364}, "sites": [["Sr", "6c", 0, 0, 0.2833], ["Au", "18h", 0.144, 0.856, 0.1093], ["Ga", "3a", 0, 0, 0], ["Si", "3b", 0, 0, 0.5]], "relaxed_in": "r²SCAN", "starting_structure": "a calculated one from the Alexandria database"}, "values": {"sites": {"Au": {"isomer_shift_mm_per_s": null, "quadrupole_splitting_mm_per_s": -2.22, "Vzz_1e21_V_per_m2": -20.5, "asymmetry": 0.35, "Vzz_axis": "towards a neighbouring Si"}}}, "ground_state": {"method": "r²SCAN", "program": "dft", "energy_above_hull_meV_per_atom": 76, "magnetic_order": "none"}, "notes_on_the_results": {"notes": ["The parameters are for atoms at rest. Velocities are for the γ ray of 77.3 keV. The splitting has the sign of eQVzz, for the ground level's tabulated quadrupole moment Q of +547 mb (Stone, IAEA, INDC(NDS)-0833, 2021).", "At Au the isomer shift comes out as +3.83 mm/s.", "By Löwdin's projections in the DFT code, Au's d orbitals hold 9.67 electrons, and dxy + dx²−y² − (dxz + dyz)/2 − dz² is +0.12, with z along the axis of Vzz. These counts move charge from anions to cations, so they compare only between sites with like neighbours, and to about 0.03 electron. A positive imbalance makes Vzz more positive, but uneven p orbitals, which aren't counted, often outweigh it.", "The isomer shift is against a source in Pt, from the density at the nucleus by a straight line that is fitted to the measured shifts of 12 sites. It misses those by nearly a fifth of their range, so the shift isn't given as a value."]}, "run_times": {"this_property": ["r²SCAN single point with electric field gradients (10 atoms, 12×12×12 k-mesh): 79 s on 4 vCPUs (Intel Xeon).", "r²SCAN single point with electric field gradients on a coarser k-mesh as a check (10 atoms, 1,024 k-points): 30 s on 4 vCPUs (AMD EPYC).", "r²SCAN single point (10 atoms, 432 k-points): 35 s on 4 vCPUs (AMD EPYC).", "Together these used 9.6 vCPU-minutes."]}}